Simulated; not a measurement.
{"film": "amorphous In–Ga–Zn oxide (In:Ga:Zn = 3:1:1)", "defect": "an oxygen vacancy", "method": "Plane-wave PAW DFT in VASP 6.6.1, with the potentials In_d, Ga_d_GW, Zn, O and H, at 450 eV, in a periodic amorphous cell of about 72 metal atoms, made self-consistent at the one k-point (¼, ¼, ¼). Each run begins with a rough one in PBEsol, which in a charged cell gives a BRMIX warning, as it starts from neutral atoms. Every run is a single point at a structure that r²SCAN relaxed in our DFT code, in a cell that a learned potential had quenched. A defect's structure is a minimum from a search about one site. It needn't be the lowest there, nor its charge the stable one. The cell has one defect for about 100 O, and a uniform background cancels any charge. Its O are matched to the perfect film's by the least movement, which also names any vacant site, and a distance from the defect is from the nearest of that site and its H. The O K edge is the absorption of X-rays by one O's 1s electron, in the dipole approximation, as the mean of three polarisations. The cell is made self-consistent, without spin, with a whole 1s electron or half of one taken from that O and from the cell, in the meta-GGA r²SCAN or LAK. With that density held, the empty levels are found at four special k-points. A line's energy is its level, plus the cost in total energy of the whole hole in the same functional, plus one constant for each method, which puts crystalline ZnO's highest peak at 537.6 eV, the median of seven published spectra, which span 1.1 eV. Lines are Gaussians, 1 eV wide at half height, and there are no vibrations or excitations of a second electron. Everything is for 528 to 548 eV. The edge is where the cross-section first reaches 0.25 Mb, the mean energy is weighted by it, and a peak is a maximum that stands out by 3% of the highest. An initial-state shift is the depth of r²SCAN's 1s level with no hole, less the mean in the perfect cell. For that, the levels of the half of the atoms that lie furthest from the defect are aligned with the perfect cell's. The O is the hydroxyl's, or at a vacancy the one within 4 Å whose level the vacancy changes most, up or down. It's compared with the O at the same site of the perfect film. A film's spectrum would be the mean over all its O. In, Ga and Zn count as bonded to O within 2.65, 2.35 and 2.5 Å, and to H within 2.45, 2.2 and 2.25, and H to O within 1.3.", "film's_making": "The film is modelled by 8 cubic, periodic and stoichiometric cells of 168 atoms, with no surface and no hydrogen of their own. A learned potential cooled each from a melt, at 10 K/ps from 1,900 to 700 K, at no pressure. r²SCAN relaxed the cells to zero pressure, though a cube keeps a shear stress of about 1 GPa, and aged them: it put a vacancy (neutral, and +2) or a proton at each O, or a hydride beside each metal atom, relaxed, undid that and relaxed again, and kept any form that was over 0.04 eV lower with no O–O or metal–metal bond. A wider search can still find lower ones. A sputtered or ALD film isn't made so, and its structure may differ.", "known_errors": "At three sites in r²SCAN with a whole hole, a 3×3×3 mesh in place of the four k-points changed the cross-section by 1% on average, and moved the edge and peaks by at most 0.1 eV, though a faint peak can come or go. No larger cell was tried, and no second code has repeated a spectrum.", "lab_check": "Six measured peaks of crystalline β-Ga₂O₃, In₂O₃ and Mg(OH)₂ were compared with our nearest ones. On the scale that we had fixed beforehand, from the highest peaks of ZnO and MgO, r²SCAN's with a whole hole were 1.0 eV off on average, or 30% of the peaks' spacing, which misses our bar of 15%. That matched different peaks of MgO, so after seeing the spectra we set the scale here on ZnO alone. On it the miss is 0.5 eV (15%) with a whole hole in either functional, which is no fresh test. Half a hole does as well on the oxides, but gives no separate first peak in the hydroxide. The heights weren't checked, and we found no measured spectrum of a film like these or of a defect.", "series": "O K edges: oxygen vacancies in amorphous In–Ga–Zn oxide (In:Ga:Zn = 3:1:1)", "cell": {"name": "cell 2, site 106", "atoms_with_no_defect": "In42 Ga14 Zn14 O98", "side_Å": 12.91, "film's_density_g/cm³": 6.27}, "charge": "0", "metals_about_the_vacant_site_in_the_perfect_film": "In3", "atoms_within_4_Å_of_the_defect_or_described_below,_by_their_numbers_in_this_cell,_xyz_in_Å": "the vacant site: 0.00 0.00 0.00; In 13: -1.33 -0.80 -0.61; In 29: 0.74 -0.86 1.40; In 33: 0.07 2.04 -0.90; O 153: -1.79 1.01 -1.69; O 164: -0.27 -1.52 -2.36; O 83: 1.28 1.16 -2.25; O 99: 2.73 -0.47 0.67; O 98: -0.77 2.71 0.84; O 110: 1.26 1.16 2.44; O 94: -3.02 0.29 0.36; O 71: -1.01 -0.95 2.77; O 163: 1.37 -2.83 0.51; O 162: 2.16 2.38 0.03; In 9: 2.97 0.60 -1.16; O 119: -1.93 -2.92 -0.03; Ga 53: 0.35 2.72 2.33; Zn 63: -1.77 -2.53 1.85; In 35: 1.24 -2.88 -1.99; O 86: 2.70 -1.20 -2.58", "about_this_form": ["In r²SCAN this form's highest filled level lies 0.3 to 0.7 eV under the conduction edge. "], "O": "atom 83", "is": "the most changed O within 4 Å", "neighbours_(and_how_many_O_each_metal_has)": "In at 2.01 Å (5 O), In at 2.07 Å (5 O), In at 2.08 Å (6 O)", "from_the_defect_Å": 2.83, "in_the_perfect_film": "In at 2.05 Å (6 O), In at 2.07 Å (5 O), In at 2.09 Å (6 O)", "moved_from_there_Å": 0.25, "initial-state_shift_in_r²SCAN_eV": -0.41, "of_which_the_change_from_the_perfect_film_eV": 0.26, "absorption_in_the_perfect_film": {"cross-section_in_Mb_at_every_0.5_eV_from_528_eV": {"r²SCAN, whole hole": "0.00 0.00 0.00 0.01 0.03 0.07 0.15 0.29 0.52 0.83 0.99 0.80 0.55 0.48 0.54 0.65 0.60 0.51 0.58 0.77 0.88 0.80 0.71 0.66 0.61 0.54 0.48 0.45 0.42 0.40 0.40 0.40 0.40 0.37 0.33 0.32 0.36 0.39 0.42 0.43 0.41", "r²SCAN, half a hole": "0.00 0.00 0.01 0.03 0.06 0.12 0.19 0.31 0.53 0.84 1.04 0.86 0.62 0.58 0.68 0.71 0.59 0.56 0.69 0.86 0.93 0.91 0.90 0.88 0.79 0.67 0.62 0.58 0.54 0.50 0.51 0.51 0.47 0.40 0.37 0.40 0.42 0.46 0.49 0.49 0.45", "LAK, whole hole": "0.00 0.00 0.00 0.01 0.03 0.07 0.15 0.27 0.49 0.80 0.96 0.79 0.57 0.51 0.56 0.65 0.57 0.47 0.53 0.72 0.83 0.77 0.70 0.66 0.60 0.53 0.46 0.43 0.40 0.39 0.39 0.40 0.39 0.36 0.33 0.33 0.37 0.39 0.42 0.42 0.39"}, "peaks_in_eV_(and_Mb)": {"r²SCAN, whole hole": "533.0 (0.99), 535.6 (0.66), 538.0 (0.88)", "r²SCAN, half a hole": "533.0 (1.04), 535.3 (0.72), 538.0 (0.93), 547.2 (0.50)", "LAK, whole hole": "533.0 (0.96), 535.5 (0.65), 538.0 (0.83), 547.2 (0.43)"}, "edge_eV": {"r²SCAN, whole hole": 531.38, "r²SCAN, half a hole": 531.27, "LAK, whole hole": 531.42}, "mean_energy_eV": {"r²SCAN, whole hole": 538.61, "r²SCAN, half a hole": 538.75, "LAK, whole hole": 538.62}}, "absorption_with_the_defect": {"cross-section_in_Mb_at_every_0.5_eV_from_528_eV": {"r²SCAN, whole hole": "0.00 0.00 0.00 0.00 0.02 0.07 0.22 0.43 0.53 0.59 0.79 0.82 0.58 0.50 0.56 0.67 0.64 0.51 0.51 0.63 0.69 0.66 0.66 0.66 0.67 0.67 0.58 0.54 0.54 0.48 0.42 0.40 0.42 0.40 0.34 0.31 0.33 0.34 0.35 0.38 0.38", "r²SCAN, half a hole": "0.00 0.00 0.00 0.02 0.05 0.14 0.32 0.50 0.54 0.63 0.86 0.82 0.64 0.59 0.69 0.77 0.64 0.55 0.62 0.70 0.72 0.73 0.76 0.83 0.89 0.79 0.69 0.69 0.65 0.57 0.52 0.54 0.52 0.44 0.38 0.39 0.39 0.39 0.42 0.44 0.42", "LAK, whole hole": "0.00 0.00 0.00 0.00 0.02 0.08 0.23 0.40 0.48 0.58 0.79 0.80 0.59 0.52 0.58 0.67 0.62 0.48 0.48 0.60 0.65 0.63 0.63 0.64 0.66 0.66 0.58 0.52 0.52 0.47 0.41 0.40 0.41 0.39 0.34 0.31 0.33 0.34 0.35 0.37 0.37"}, "peaks_in_eV_(and_Mb)": {"r²SCAN, whole hole": "533.3 (0.86), 535.7 (0.69), 537.9 (0.69), 540.3 (0.68)", "r²SCAN, half a hole": "533.2 (0.89), 535.4 (0.78), 539.9 (0.89)", "LAK, whole hole": "533.2 (0.84), 535.6 (0.68), 540.3 (0.67)"}, "edge_eV": {"r²SCAN, whole hole": 531.06, "r²SCAN, half a hole": 530.82, "LAK, whole hole": 531.04}, "mean_energy_eV": {"r²SCAN, whole hole": 538.67, "r²SCAN, half a hole": 538.77, "LAK, whole hole": 538.67}}, "change_from_the_perfect_film_eV": {"edge": {"r²SCAN, whole hole": -0.31, "r²SCAN, half a hole": -0.45, "LAK, whole hole": -0.37}, "mean energy": {"r²SCAN, whole hole": 0.06, "r²SCAN, half a hole": 0.01, "LAK, whole hole": 0.05}}, "run_times": ["r²SCAN ground state, with core levels and field gradients, in VASP, 2 runs (167 to 168 atoms): 664 to 946 s each on 16 vCPUs (AMD EPYC).", "r²SCAN single point with a core hole, and its absorption at that density, in VASP, 2 runs (167 to 168 atoms): 1,851 to 2,222 s each on 16 vCPUs (Intel Xeon).", "r²SCAN single point with half a core hole, and its absorption at that density, in VASP, 2 runs (167 to 168 atoms): 2,083 to 2,119 s each on 16 vCPUs (Intel Xeon).", "LAK single point with a core hole, and its absorption at that density, in VASP, 2 runs (167 to 168 atoms): 1,667 to 2,248 s each on 16 vCPUs (Intel Xeon).", "LAK ground state, with core levels and field gradients, in VASP, 2 runs (167 to 168 atoms): 816 to 1,365 s each on 16 vCPUs (AMD EPYC)."]}